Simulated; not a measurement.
{"formula": "KRuH2Cl8", "space_group": "P-1", "property": "effective masses", "method": {"name": "r²SCAN+rVV10 without spin–orbit coupling or phonons, as the bare bands' conductivity masses, averaged over each edge's carriers at 300 K", "program": "The DFT code and BoltzTraP2 26.3.1"}, "notes": ["A carrier's mass is the harmonic mean over directions.", "The distance to the next band is the least at one k-point, among the states within 0.1 eV of the edge.", "The moments are held in their order, which a real crystal may have lost at 300 K. Another order, even of nearly the same energy, can halve or double a heavy mass.", "The remaining notes are on the crystal's structure and ground state.", "Without a U, the gap in r²SCAN+rVV10 of a compound with moments on an open d shell can be several times too narrow.", "r²SCAN+rVV10 can choose the wrong magnetic order, or give one to a crystal that really has none."], "caution": "Some of these results are doubtful; see the notes after them.", "structure": {"cell": {"a": 6.037, "b": 7.418, "c": 6.217, "alpha": 85.5, "beta": 98.32, "gamma": 102.09}, "sites": [["K", "1a", 0, 0, 0], ["Ru", "1e", 0.5, 0.5, 0], ["H", "2i", 0.3712, 0.8028, 0.5934], ["Cl", "2i", 0.2042, 0.8936, 0.5502], ["Cl", "2i", 0.1452, 0.438, 0.8028], ["Cl", "2i", 0.4303, 0.7706, 0.1082], ["Cl", "2i", 0.3515, 0.3396, 0.301]], "relaxed_in": "r²SCAN+rVV10", "starting_structure": "a calculated one from the Alexandria database"}, "values": {"electron_mass_mₑ": 28, "electron_masses_by_direction_mₑ": {"at 12° from [1−11]": 20, "at 22° from [110]": 32, "at 19° from [011]": 38}, "electron_density_of_states_mass_mₑ": 14, "effective_density_of_conduction_states_at_300_K_per_cm3": 1.3e+21, "distance_to_the_next_conduction_band_of_its_spin_eV": 0.01, "hole_mass_mₑ": 7.4, "hole_masses_by_direction_mₑ": {"at 18° from [101]": 3.9, "at 17° from [10−1]": 8.7, "at 11° from the normal to the ac plane": 29}, "hole_density_of_states_mass_mₑ": 10, "effective_density_of_valence_states_at_300_K_per_cm3": 8.4e+20, "distance_to_the_next_valence_band_of_its_spin_eV": 0.0}, "ground_state": {"method": "r²SCAN+rVV10", "program": "dft", "energy_above_hull_meV_per_atom": 6, "magnetic_order": "antiferromagnetic"}, "notes_on_the_results": {"notes": ["The gap of these bands, 1.09 eV, is well under HSE06's, 1.93, so their edges may be other states than the real ones, or have other shapes.", "The magnetic cell is twice as large as the crystal's primitive cell. That folds the bands, so the next band can be the same one, brought from another wavevector.", "The remaining notes are on the crystal's structure and ground state.", "The crystal's relaxation moved far from the starting structure.", "The crystal's strongest bonds, judged by their lengths, formed layers before its relaxation, and now form a three-dimensional network.", "The ground state leaves out spin–orbit coupling, which is strong on Ru, and can change or remove the moments, and with them the order and any gap."], "on_the_method": {"known_error": "We have no test on magnets or on bands as narrow as its electrons' and holes', whose masses depend strongly on the functional, and whose real carriers often hop as small polarons."}}, "run_times": {"this_property": ["r²SCAN+rVV10 single point with band energies, 6 runs (24 atoms, 80 k-points, spin-polarised): from 33 s (bands at 1 k-point) to 2.3 min (bands at 320 k-points) on 16 vCPUs, summing to 7.1 min.", "BoltzTraP2, band interpolation and Boltzmann transport (24 atoms, 26 bands, 436 irreducible k-points): 10 s on 4 vCPUs (AMD EPYC).", "Together these used 1.9 vCPU-hours."]}}